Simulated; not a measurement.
{"step": "AlCl3* → AlCl2* + Cl*", "covered_by": "Ta*, 25 in the cell, or 17.9 a nm²", "face": "Al₃Ta(110)", "about": "Part of a network of reactions for the thermal atomic layer deposition of Al3Ta on itself. The slab was cut from the crystal at rev-vdW-DF2's lattice (a = 3.846, c = 8.550 Å), and is 8.1 Å thick, with its lowest 57% of atoms held and Al outermost. In rev-vdW-DF2 it had the lowest surface energy of 23 endings of 9 low-index faces that aren't polar, each in its smallest cell, at chemical potentials midway between those of the film's equilibria with its two neighbouring solids. In rev-vdW-DF2's tests of this slab with Cl, CO and an adatom, a finer k-mesh than the energies' moved an energy of adsorption by up to 0.01 eV (0.7%), a wider cell (where the site was the same) by 0.01 eV (0.6%), and more held layers by 0.04 eV (2.3%), where the percentages are of those energies' mean size.", "method": "Plane-wave PAW DFT in our DFT code. rev-vdW-DF2 made the structures and vibrations, from starts that learned potentials proposed, and r²SCAN+rVV10, optB88-vdW and RPBE are single points on those structures. optB88-vdW is close kin to rev-vdW-DF2, so their agreement shows little. RPBE has no dispersion, so it binds large fragments too weakly, to the slab and to each other. A star marks what is adsorbed. Energies are electronic, with no zero-point energy unless they say so. PET-MAD ran with D3 dispersion. The slab is Al66Ta18, with its lowest 48 atoms held, in a cell of 1.40 nm² by 27.5 Å, with a dipole correction. Its k-mesh is 2×2 shifted for structures and 3×3 for energies, which are extrapolated from a Gaussian smearing of 0.2 eV. Each energy had a search for lower electronic states. rev-vdW-DF2's also tested for a magnet, and the other methods have spin only where it found one. In a bond or a structure the slab's atoms are marked (s) and the layer's (l), and z is from the slab's highest atom under the layer alone. Atoms count as bonded within 1.22 times the sum of their covalent radii plus 0.1 Å, and hollows of different stacking aren't told apart. Wavenumbers are with the slab held still, so by the reduced mass the stretch of a bond to one of its atoms is too low, by up to about half where that atom is much the lighter. The layer is held still too, so the stretch of a heavy atom's bond to one of its light atoms can be several times too low. The layer serves as the surface. Its atoms stay near their places in the lowest arrangement found in which all touch the slab, and none of the slab's moves by over about 1.8 Å. Each energy is taken against that layer alone. Whatever the equation names is added to the whole layer. Whether such a layer would form, or last at a process's temperature, isn't tested here. Each reactant and product is at its lowest found, in a cell of its own with the whole layer.", "the_layer_alone_in_rev-vdW-DF2": {"copies_by_their_bonds": {"Ta to 1 Al": 11, "Ta to 4 Al and 1 Ta": 6, "Ta to 5 Al": 6, "Ta to 2 Al": 2}, "contacts_of_bonding_length_between_copies": {"Ta–Ta": 77}, "it_rebuilds_the_face": "It moves atoms of the slab by up to about 1.1 Å."}, "search": "The learned potential PET-MAD began 18 scans and 40 guesses with the bonds half made, and refined the lowest. DFT tried 1 of its lowest paths, and a lower one may exist. Moves between sites are taken to be faster than the step.", "known_errors": ["Against 15 barriers of small molecules on Ru, Rh, Ir and NiAl, derived from measurements (three are those of functionals that match molecular beams, one of them RPBE), the mean absolute error was 0.41 eV (46% of the mean size) in rev-vdW-DF2, 0.50 (55%) in r²SCAN+rVV10, 0.35 (39%) in optB88-vdW and 0.16 (18%) in RPBE. On average rev-vdW-DF2 put the 7 from the gas 0.56 eV (77%) too low, the 5 splittings on the surface 0.29 eV (31%) too low and the 3 recombinations 0.28 eV (22%) too high. In rev-vdW-DF2, 29 differences between them of over 0.2 eV (0.87 on average) were 58% off, and 86% had the right sign. So rev-vdW-DF2 missed our pass mark (0.2 eV and 25%, with differences under 50% off and 85% right in sign). RPBE met it. Trends between faces are barely tested. No measured case had a halogen, a precursor or a large ligand, or was on Mo or a silicide.", "In all 26 whole reactions that were checked against tabulated enthalpies (of metal halides, carbonyls and RuO₄), all four methods put the way from the gaseous precursor to the film too far uphill, by a mean 1.6 to 1.9 eV a molecule (47% to 57% of the mean size). Their spread doesn't show this error, and how it's shared among the steps is unknown.", "That check is of clean faces. Among spectators only two values were checked, water's binding among O on Ru and CO's barrier to burning among O on Rh (with 0.44 of a layer, against the measured 0.5), and the mean absolute error was 0.18 eV (20% of the mean size) in rev-vdW-DF2, 0.33 (37%) in r²SCAN+rVV10, 0.18 (21%) in optB88-vdW and 0.27 (30%) in RPBE. These are too few for a pass.", "A lower arrangement may exist. A fragment that is no step's reactant has seldom had such a start.", "Of 161 random states and tops on covered faces, a search twice as long from another seed found one lower by over 0.1 eV for 29 (18%), by 1.12 eV at most, and only a higher one for 25. It found one for 1 of the 2 that had none.", "In 14 random cases with no spin in the narrower cells, VASP's r²SCAN+rVV10 gave the saddles' heights over their two ends within 0.008 eV of this program's on average (1.0% of their mean size), and 0.04 eV at worst."], "outcome": "On the lowest proposed path DFT found no saddle, and its start relaxed straight to the products. The top is no stationary point: DFT relaxed it with its reacting coordinates held where PET-MAD's path was highest, and with springs on any other bond within the adsorbate that was about to part. Its distances from the slab were held too, as a first relaxation slid away from that point or was otherwise unsound.", "top_above_the_free_molecule_eV": {"covered": {"rev-vdW-DF2": -4.49, "r²SCAN+rVV10": -5.09, "optB88-vdW": -4.39, "RPBE": -3.4, "range": "1.69 eV, 39% of their mean size (0.70 eV without RPBE)", "signs": "agree"}, "clean": {"rev-vdW-DF2": -1.78, "r²SCAN+rVV10": -1.81, "optB88-vdW": -1.77, "RPBE": -1.01}}, "in_rev-vdW-DF2": {"apart": {}, "along_the_path": {"top": {"eV_against_the_top_on_the_structures_mesh": 0.0, "parting_Al1–Cl2_Å": 2.72, "bonded": "Al to 6 Ta; Cl to 1 Ta (×2); Cl to 2 Ta"}, "after": {"eV_against_the_top_on_the_structures_mesh": -1.13, "parting_Al1–Cl2_Å": 3.21, "bonded": "Al to 6 Ta; Cl to 2 Ta (×2); Cl to 3 Ta"}}, "at_the_top": {"bonds_to_the_slab_Å": {"Al1–Ta(l)": [2.71, 2.75, 2.8, 2.94, 3.03, 3.07], "Cl2–Ta(l)": [2.43], "Cl3–Ta(l)": [2.54, 2.63], "Cl4–Ta(l)": [2.51]}, "own_bonds_Å": {"Al1–Cl2": 2.72, "Al1–Cl3": 2.71, "Al1–Cl4": 2.45}, "bader_charge_e": -1.19, "bader_charges_e": {"Al1": 0.96, "Cl2": -0.69, "Cl3": -0.71, "Cl4": -0.75}, "work_function_eV": {"the_layer_alone": 4.11, "with_it": 4.38}, "wavenumbers_cm-1": "63i 43 53 71 99 124 158 198 223 259 270 300", "structure_Å": "Al1 0.00 0.00 2.94; Cl2 -1.86 -1.38 4.37; Cl3 -1.09 2.19 4.11; Cl4 1.71 0.07 4.69; Ta(l) 0.36 2.59 1.95; Ta(l) 0.79 -2.30 1.74; Ta(l) 2.95 -0.82 2.69; Ta(l) 1.71 0.35 0.58; Ta(l) -1.04 0.16 0.40; Ta(l) -2.16 -1.91 2.02; Ta(l) -2.37 2.28 1.92"}}, "notes": ["AlCl3* has no energy on this layer, as no state was found in which both stay whole.", "Past the top further bonds part, to give Al* + 3 Cl*, so the path doesn't end at the equation's products."], "run_times": ["a search for a fragment's layers with the learned potential PET-MAD (114 atoms): 4,065 s on 16 vCPUs (AMD EPYC).", "anneals by molecular dynamics, and relaxations with a learned potential, and not DFT (109 atoms): 120 s on one shared H100.", "relaxations with a learned potential, and not DFT (109 atoms): 1 s on one shared H100.", "rev-vdW-DF2 relaxation of a slab in our DFT code, 2 runs (109 atoms): 362 to 478 s each on 16 vCPUs (AMD EPYC, Intel Xeon).", "rev-vdW-DF2 single point on a slab in our DFT code, with a search for lower electronic states, 4 runs (109 to 113 atoms): 120 to 1,008 s each on 16 vCPUs (AMD EPYC, Intel Xeon).", "a search for a fragment's poses with the learned potential PET-MAD (113 atoms): 1,587 s on 16 vCPUs (Intel Xeon).", "a search for a step's saddles with the learned potential PET-MAD (113 atoms): 1,307 s on 16 vCPUs (Intel Xeon).", "rev-vdW-DF2 search for a saddle and its ends in our DFT code, with the learned potential PET-MAD choosing the steps (113 atoms): 992 s on 16 vCPUs (AMD EPYC).", "r²SCAN+rVV10 single point on a slab in our DFT code, with a search for lower electronic states, 2 runs (109 to 113 atoms): 278 to 425 s each on 16 vCPUs (AMD EPYC).", "optB88-vdW single point on a slab in our DFT code, with a search for lower electronic states, 2 runs (109 to 113 atoms): 207 to 324 s each on 16 vCPUs (Intel Xeon).", "RPBE single point on a slab in our DFT code, with a search for lower electronic states, 2 runs (109 to 113 atoms): 157 to 217 s each on 16 vCPUs (Intel Xeon).", "rev-vdW-DF2 relaxation of a held top in our DFT code, with the learned potential PET-MAD choosing the steps (113 atoms): 284 s on 16 vCPUs (Intel Xeon).", "rev-vdW-DF2 force constants of an adsorbate by finite differences in our DFT code (113 atoms): 561 s on 16 vCPUs (AMD EPYC)."]}